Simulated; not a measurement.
{"formula": "Ni3(BO3)2", "space_group": "Pnnm", "property": "surface energy and band edges", "of": {"face": "(0 1 0)", "termination": "O, with half a plane of B at 0.38 Å, 2 O at 0.66 Å and 3 Ni at 1.75 Å beneath it as cut"}, "method": {"name": "r²SCAN+U (U = 2.4 eV on Ni) on a slab, with HSE06 for the band edges that are marked so", "program": "dft", "known_error": "Magnets with a gap are untested, and on ten faces of other crystals ionisation energies were on average 0.8 eV too low in r²SCAN and 0.4 eV off in HSE06, and up to 1.7 and 1.1 too low. No slab in those tests had a U."}, "notes": ["The slab was started in the crystal's magnetic order, and no other was tried at the face.", "The band edges are the crystal's own, and leave out the face's states in the gap.", "The moments are sizes, for each element's outermost atoms, however deep those lie. Each is within a sphere whose radius is about 0.4 of its atom's shortest bond, so a change in that bond at the face changes the value by that alone.", "The cut isn't flat, but goes round some atoms.", "The cut breaks 21.5 Ni–O (2.11 to 2.13 Å) bonds per nm², for the two new faces together.", "With a U, the d or f electrons at a face may have several states, and no other was sought.", "The slab is bare and stoichiometric. A learned potential (PET-OMat) chose its cut and starting positions, from which r²SCAN+U relaxed it, with its middle held. A reconstruction may have been missed.", "The remaining notes are on the crystal's structure and ground state.", "In our tests on oxides of divalent Mn or Ni, the gap in r²SCAN with a U was mostly too narrow, by up to 1.8 eV.", "r²SCAN+U can choose the wrong magnetic order, or give one to a crystal that really has none."], "caution": "Some of these results are doubtful; see the notes after them.", "values": {"surface_energy_J_per_m2": 1.59, "ionisation_energy_eV": 8.25, "electron_affinity_eV": 4.57, "ionisation_energy_hse06_eV": 9.0, "electron_affinity_hse06_eV": 4.1, "gap_at_face_eV": 1.3, "filled_surface_states_above_valence_top_eV": 1.76, "empty_surface_states_below_conduction_bottom_eV": 0.62, "tensile_surface_stress_averaged_over_directions_N_per_m": -0.5, "outer_atoms_move_out_from_slab_middle_A": {"O": -0.14}, "moment_within_spheres_of_topmost_atoms_μB": {"Ni": 1.61}, "their_moment_within_spheres_in_the_crystal_μB": {"Ni": 1.7}}, "structure": {"cell": {"a": 4.467, "b": 5.408, "c": 8.311}, "sites": [["Ni", "2a", 0, 0, 0], ["Ni", "4f", 0, 0.5, 0.1837], ["B", "4g", 0.4577, 0.254, 0], ["O", "4g", 0.2469, 0.6762, 0], ["O", "8h", 0.2007, 0.7019, 0.3598]], "relaxed_in": "r²SCAN+U (U = 2.4 eV on Ni)", "starting_structure": "a measured one from the Crystallography Open Database", "slab": {"atoms": 132, "thickness_A": 16.2, "surface_cell": {"a": 8.93, "b": 9.44, "gamma": 61.7}}}, "ground_state": {"method": "r²SCAN+U", "program": "dft", "energy_above_hull_meV_per_atom": 0, "magnetic_order": "antiferromagnetic"}, "notes_on_the_results": {"notes": ["The surface stress isn't converged with thickness: a thinner slab gives -0.7 N/m."]}, "run_times": {"this_property": ["The learned potential PET-OMat, first guess at the structure, which DFT may not use (44 atoms): 10 s on 4 vCPUs (AMD EPYC).", "The learned potential PET-OMat, screening and relaxations of candidate slabs, 4 runs: from 2.8 min (at most 96 atoms, 1 face) to 15 min (at most 200 atoms, 9 faces) on 16 vCPUs, summing to 25 min.", "r²SCAN+U relaxation in a fixed cell, 6 runs (spin-polarised, cell with vacuum): from 56 s (88 atoms, 4 k-points, 7 steps) to 8.0 min (220 atoms, 4 k-points, 4 steps) on 16 vCPUs (Intel Xeon), summing to 18 min.", "r²SCAN+U single point, 12 runs (spin-polarised): from 17 s (44 atoms, 36 k-points) to 6.5 min (220 atoms, 6 k-points, cell with vacuum) on 16 vCPUs, summing to 21 min.", "r²SCAN+U single point with band energies, 5 runs (spin-polarised): from 11 s (44 atoms, 24 k-points, bands at 1 k-point) to 13 min (220 atoms, 6 k-points, bands at 17 k-points, cell with vacuum) on 16 vCPUs (Intel Xeon), summing to 27 min.", "HSE06 single point with band energies (44 atoms, 24 k-points, bands at 2 k-points, spin-polarised): 97 s on 32 vCPUs (Intel Xeon).", "HSE06 single point, 3 runs (spin-polarised, cell with vacuum): from 9.8 min (88 atoms, 4 k-points) to 19 min (132 atoms, 4 k-points) on 16 vCPUs (Intel Xeon), summing to 39 min.", "Together these used 36 vCPU-hours.", "These runs were for 3 cuts of its faces together."]}}